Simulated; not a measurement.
{"material": "amorphous SiO₂/largely crystalline HfO₂ with an oxide layer of 75% La and 25% Ba", "family": "dipole layers between amorphous silica and largely crystalline hafnia", "design": {"dopant": "La", "codopant": "Ba", "share": 25}, "added_cations_1e14_per_cm2": {"Ba": 1.81, "La": 5.44}, "method": "Learned potentials made this structure. NEP89 quenched the two films, and PET-MAD relaxed them, and then, with every mass set to 25 u, melted the middle of the stack at 5000 K, held it at 3200 K for 4.5 ps, cooled it to 1400 K in 9 ps and then to 100 K, and relaxed it. r²SCAN at 500 eV (PAW, Γ point, dipole correction) then relaxed it for up to 12 steps, towards 0.12 eV/Å. Atoms tagged 0 stayed where the potentials put them, and those tagged 2 moved as one body. The undoped stacks' and crystalline oxides' values were calculated beforehand in the DFT code, with the same PAW files. A threshold shift is the vacuum step of a blank, which is the same stack with a layer of HfO₂, less this stack's.", "check_against_measurements": "This method missed its check: for six elements, differences between mean shifts were 0.32 V off, where 0.25 was allowed and predicting no change gives 0.44. That supports a large change's direction, and not its size. The other quantities are unchecked. No measured shift was compared for Ba.", "limits": "There is no silicon channel, gate metal or fixed charge, and the layer was put at the interface by hand. The potentials have no explicit long-range electrostatics. PET-MAD's energies favour large dipoles more than r²SCAN's do, so it probably exaggerates differences between layers. The slab's free faces can set its gap. The melt's height is fixed by an assumed volume for each oxide, which the added thickness mostly repeats.", "note": "This is one small glass. Its step scatters from glass to glass by 0.6 to 1.2 V, depending on the layer, so only the mean of many is a prediction. A state's shares are as the DFT code divides it among the atoms, and another division would give other shares.", "zero_of_the_shifts": "The blank only adds HfO₂ to HfO₂, which should shift nothing, yet its vacuum step lies 0.26 ± 0.05 V from that of the stack with no layer, for an unknown cause. So the zero of these shifts is unsure by about that much, and those from the blank were mostly more negative than the measured ones.", "threshold_shift_of_all_cells_V": {"mean": -0.888, "standard_error": 0.074, "cells": 128, "mean_from_the_stack_with_no_layer": -0.624}, "r2SCAN": {"vacuum_step_hafnia_less_silica_eV": -1.22, "slab_gap_eV": 3.747, "highest_filled_state_shares": {"O": 0.93, "Si": 0.04, "Hf": 0.0, "La": 0.0, "Ba": 0.02}, "lowest_empty_state_shares": {"O": 0.4, "Si": 0.0, "Hf": 0.6, "La": 0.0, "Ba": 0.0}, "threshold_shift_V": 0.304, "largest_force_left_eV_per_angstrom": 0.05, "dopants": {"Ba": {"effective_coordination_number": 5.94, "oxygen_bond_angstrom": 2.708, "share_of_its_oxygens_on_Si": 0.86, "share_of_its_oxygens_on_Hf": 0.29}, "La": {"effective_coordination_number": 5.03, "oxygen_bond_angstrom": 2.403, "share_of_its_oxygens_on_Si": 0.74, "share_of_its_oxygens_on_Hf": 0.3}}, "Si_O_Si_bridges": 38, "oxygens_on_one_Si": 20, "O_O_bonds": 0}, "structure_from_the_learned_potentials": {"cell_angstrom": [10.5, 10.5, 30.0], "elements": "O O O O O O O O O O Si O O Si O Si O Si Si Si O O Si O Si Si O O O O O O O O O Si Si Si Si O O O O Si Si Si Si O O O O O O Si O Si Si Si O Si Si O O O Si O O O O O O O O O Hf O O Hf O O O O Hf Hf O Hf Hf O O O O O O O Hf Hf Hf O O O Hf O O O O Hf O O O O O Hf Hf O O O O Hf O O O Hf Hf O O Hf Hf O O O Hf O Hf O O Hf Hf O Hf O Hf O O O La O O O La La Ba Ba La O O O O O O O O La La", "tags": "1111110101100110011011001100011111101000000011001010110101000101010000002122121222221111211211111221122111122212122222112121221122222111112122111111111111111111111", "positions_angstrom": [[1.45, 7.743, 14.493], [3.842, 8.05, 13.181], [8.683, 9.818, 10.509], [0.221, 8.702, 11.671], [9.545, 5.364, 11.587], [0.889, 4.416, 12.994], [4.453, 9.65, 6.982], [9.842, 0.93, 13.654], [8.537, 1.467, 6.533], [8.294, 7.233, 10.456], [2.732, 8.696, 14.204], [7.376, 3.233, 5.22], [0.946, 4.693, 7.222], [2.395, 4.285, 13.582], [5.84, 0.538, 10.966], [6.876, 3.673, 9.144], [5.668, 2.308, 6.745], [6.16, 1.44, 15.289], [0.265, 1.826, 9.751], [7.638, 4.477, 6.261], [7.519, 4.664, 10.215], [7.06, 2.111, 9.543], [7.037, 1.801, 6.006], [3.736, 7.984, 9.041], [9.757, 9.06, 17.288], [10.392, 9.556, 10.386], [4.227, 7.091, 6.634], [0.634, 2.072, 6.814], [2.06, 8.692, 7.115], [6.153, 8.508, 10.364], [2.228, 10.128, 13.625], [3.336, 5.436, 12.988], [7.471, 1.556, 14.231], [9.744, 2.572, 10.697], [6.356, 2.696, 16.318], [10.15, 5.696, 7.246], [9.019, 2.102, 14.406], [1.544, 3.213, 7.551], [5.978, 0.838, 9.392], [6.539, 0.26, 5.628], [0.088, 8.867, 8.948], [5.784, 6.479, 8.611], [7.687, 3.846, 7.759], [4.573, 2.698, 7.871], [4.49, 6.547, 12.749], [5.09, 7.381, 9.814], [0.469, 8.68, 7.366], [9.09, 5.178, 6.121], [4.639, 6.547, 11.1], [5.279, 3.87, 8.786], [4.948, 1.259, 14.237], [10.352, 9.984, 6.59], [2.841, 2.788, 13.137], [7.648, 8.568, 11.081], [9.738, 0.863, 8.72], [9.837, 4.801, 13.085], [5.798, 6.813, 7.004], [8.786, 5.732, 10.222], [4.536, 1.378, 8.827], [9.944, 0.983, 7.12], [3.575, 8.362, 7.452], [5.805, 6.338, 13.583], [6.461, 5.6, 6.174], [0.842, 0.464, 10.507], [6.073, 9.755, 6.845], [6.294, 0.149, 16.259], [9.519, 5.755, 8.739], [6.605, 8.215, 6.693], [3.15, 3.108, 7.211], [6.627, 10.364, 8.261], [1.504, 2.949, 9.139], [10.481, 7.232, 6.849], [4.678, 1.288, 22.962], [1.268, 10.243, 19.164], [1.176, 8.009, 24.352], [1.173, 9.263, 22.769], [9.9, 10.413, 21.084], [6.425, 5.425, 23.251], [4.582, 2.254, 19.092], [1.178, 6.538, 22.964], [6.424, 4.05, 24.722], [8.172, 9.265, 22.769], [9.925, 5.427, 23.252], [4.678, 2.758, 24.353], [10.341, 7.722, 17.988], [1.191, 3.87, 20.646], [2.564, 9.454, 17.36], [2.871, 2.679, 20.902], [8.175, 6.541, 22.962], [8.044, 4.782, 19.07], [5.017, 7.42, 19.691], [1.179, 4.012, 22.772], [2.633, 7.425, 17.821], [4.593, 4.933, 19.072], [3.134, 6.323, 19.438], [1.175, 9.039, 20.755], [2.886, 1.263, 19.361], [2.927, 1.61, 24.779], [2.925, 4.051, 24.73], [8.827, 8.766, 16.012], [8.13, 3.55, 20.68], [9.921, 1.612, 24.779], [2.927, 6.862, 24.78], [6.397, 5.095, 21.088], [6.583, 6.202, 17.14], [6.381, 6.042, 19.082], [10.119, 7.829, 20.65], [6.425, 9.302, 24.727], [8.176, 1.293, 22.953], [4.676, 6.54, 22.96], [7.895, 7.368, 19.569], [9.923, 0.176, 23.253], [4.742, 3.614, 20.673], [6.424, 6.859, 24.779], [9.925, 6.861, 24.778], [4.682, 9.264, 22.767], [4.673, 4.013, 22.771], [2.925, 0.176, 23.252], [4.095, 9.943, 18.872], [8.407, 2.126, 19.014], [1.175, 1.288, 22.969], [4.559, 9.105, 20.616], [4.677, 8.009, 24.351], [1.15, 2.438, 19.024], [2.926, 9.302, 24.721], [8.176, 2.76, 24.348], [10.092, 1.23, 19.459], [6.502, 9.869, 20.716], [8.176, 4.017, 22.766], [6.43, 1.608, 24.776], [8.175, 8.01, 24.353], [9.924, 4.053, 24.723], [6.428, 0.173, 23.251], [1.255, 5.4, 19.199], [9.003, 9.915, 18.593], [9.706, 6.159, 19.197], [8.386, 9.016, 20.535], [2.77, 7.884, 20.705], [1.176, 2.761, 24.356], [2.932, 5.169, 21.16], [2.926, 5.423, 23.256], [9.92, 9.303, 24.724], [9.881, 5.112, 21.034], [6.446, 2.508, 20.828], [9.99, 8.967, 13.801], [3.474, 8.997, 15.639], [7.729, 8.87, 12.657], [2.834, 0.937, 17.33], [1.058, 6.127, 16.213], [3.742, 0.914, 12.416], [1.571, 1.814, 15.437], [6.255, 8.178, 15.287], [7.964, 4.591, 16.209], [2.963, 10.457, 21.142], [9.525, 5.733, 14.372], [9.789, 5.301, 17.326], [2.234, 4.402, 15.2], [9.496, 2.609, 15.818], [0.621, 9.782, 16.658], [8.926, 3.398, 13.332], [9.997, 2.58, 20.967], [6.392, 1.138, 18.366], [8.095, 1.392, 11.73]]}, "structure_after_r2SCAN": {"cell_angstrom": [10.5, 10.5, 30.0], "elements": "O O O O O O O O O O Si O O Si O Si O Si Si Si O O Si O Si Si O O O O O O O O O Si Si Si Si O O O O Si Si Si Si O O O O O O Si O Si Si Si O Si Si O O O Si O O O O O O O O O Hf O O Hf O O O O Hf Hf O Hf Hf O O O O O O O Hf Hf Hf O O O Hf O O O O Hf O O O O O Hf Hf O O O O Hf O O O Hf Hf O O Hf Hf O O O Hf O Hf O O Hf Hf O Hf O Hf O O O La O O O La La Ba Ba La O O O O O O O O La La", "tags": "1111110101100110011011001100011111101000000011001010110101000101010000002122121222221111211211111221122111122212122222112121221122222111112122111111111111111111111", "positions_angstrom": [[1.547, 7.454, 14.37], [3.921, 7.796, 13.043], [8.689, 9.758, 10.528], [0.277, 8.619, 11.614], [9.582, 5.278, 11.562], [0.941, 4.145, 12.83], [4.453, 9.65, 6.982], [9.98, 0.746, 13.518], [8.537, 1.467, 6.533], [8.31, 7.184, 10.458], [2.827, 8.406, 14.089], [7.376, 3.233, 5.22], [0.946, 4.693, 7.222], [2.459, 4.011, 13.39], [5.878, 0.468, 10.942], [6.876, 3.673, 9.144], [5.668, 2.308, 6.745], [6.264, 1.163, 15.15], [0.271, 1.822, 9.748], [7.638, 4.477, 6.261], [7.517, 4.649, 10.221], [7.041, 2.11, 9.544], [7.037, 1.801, 6.006], [3.736, 7.984, 9.041], [9.86, 8.724, 17.128], [10.398, 9.529, 10.389], [4.227, 7.091, 6.634], [0.634, 2.072, 6.814], [2.06, 8.692, 7.115], [6.141, 8.44, 10.414], [2.293, 9.846, 13.564], [3.352, 5.201, 12.812], [7.611, 1.327, 14.15], [9.737, 2.576, 10.669], [6.438, 2.392, 16.207], [10.15, 5.696, 7.246], [9.161, 1.868, 14.324], [1.544, 3.213, 7.551], [5.978, 0.838, 9.392], [6.539, 0.26, 5.628], [0.088, 8.867, 8.948], [5.784, 6.479, 8.611], [7.687, 3.846, 7.759], [4.573, 2.698, 7.871], [4.532, 6.287, 12.61], [5.081, 7.343, 9.803], [0.469, 8.68, 7.366], [9.09, 5.178, 6.121], [4.641, 6.371, 10.976], [5.279, 3.87, 8.786], [5.071, 1.029, 14.076], [10.352, 9.984, 6.59], [2.914, 2.536, 12.912], [7.657, 8.498, 11.1], [9.738, 0.863, 8.72], [9.919, 4.604, 12.998], [5.798, 6.813, 7.004], [8.802, 5.689, 10.222], [4.536, 1.378, 8.827], [9.944, 0.983, 7.12], [3.575, 8.362, 7.452], [5.855, 6.021, 13.41], [6.461, 5.6, 6.174], [0.83, 0.449, 10.503], [6.073, 9.755, 6.845], [6.397, -0.161, 16.073], [9.519, 5.755, 8.739], [6.605, 8.215, 6.693], [3.15, 3.108, 7.211], [6.627, 10.364, 8.261], [1.504, 2.949, 9.139], [10.481, 7.232, 6.849], [4.799, 0.888, 22.743], [1.386, 9.876, 18.959], [1.296, 7.609, 24.133], [1.294, 8.863, 22.549], [10.026, 10.041, 20.875], [6.545, 5.024, 23.032], [4.687, 1.892, 18.896], [1.299, 6.137, 22.745], [6.545, 3.649, 24.502], [8.292, 8.865, 22.55], [10.046, 5.026, 23.032], [4.798, 2.357, 24.134], [10.474, 7.41, 17.845], [1.309, 3.5, 20.421], [2.66, 9.109, 17.184], [2.978, 2.305, 20.702], [8.296, 6.14, 22.742], [8.142, 4.427, 18.86], [5.13, 7.06, 19.484], [1.299, 3.611, 22.553], [2.741, 7.077, 17.632], [4.707, 4.575, 18.85], [3.252, 5.966, 19.231], [1.28, 8.656, 20.539], [3.004, 0.902, 19.167], [3.048, 1.21, 24.56], [3.046, 3.65, 24.511], [8.898, 8.428, 15.884], [8.243, 3.176, 20.456], [10.041, 1.211, 24.56], [3.048, 6.461, 24.56], [6.509, 4.723, 20.877], [6.676, 5.887, 16.942], [6.49, 5.687, 18.872], [10.215, 7.458, 20.482], [6.546, 8.901, 24.508], [8.296, 0.892, 22.734], [4.796, 6.139, 22.741], [7.998, 7.023, 19.356], [10.044, -0.225, 23.033], [4.848, 3.255, 20.45], [6.545, 6.458, 24.559], [10.046, 6.46, 24.558], [4.802, 8.864, 22.548], [4.793, 3.612, 22.551], [3.046, -0.225, 23.032], [4.212, 9.579, 18.673], [8.524, 1.766, 18.829], [1.295, 0.887, 22.749], [4.669, 8.73, 20.407], [4.798, 7.609, 24.132], [1.268, 2.082, 18.806], [3.046, 8.902, 24.501], [8.296, 2.359, 24.129], [10.209, 0.878, 19.255], [6.609, 9.503, 20.536], [8.296, 3.617, 22.547], [6.551, 1.208, 24.557], [8.295, 7.609, 24.134], [10.044, 3.652, 24.504], [6.548, -0.228, 23.032], [1.369, 5.048, 18.998], [9.104, 9.571, 18.416], [9.804, 5.812, 19.009], [8.498, 8.651, 20.336], [2.878, 7.508, 20.507], [1.296, 2.36, 24.137], [3.062, 4.786, 20.941], [3.047, 5.022, 23.037], [10.041, 8.902, 24.505], [9.99, 4.729, 20.821], [6.557, 2.144, 20.616], [10.111, 8.791, 13.768], [3.617, 8.66, 15.498], [7.754, 8.745, 12.677], [2.959, 0.576, 17.137], [1.171, 5.796, 16.059], [3.794, 0.617, 12.291], [1.724, 1.549, 15.299], [6.364, 7.886, 15.071], [8.045, 4.304, 16.016], [3.07, 10.078, 20.932], [9.66, 5.516, 14.302], [9.88, 5.005, 17.153], [2.336, 4.085, 15.01], [9.651, 2.324, 15.745], [0.695, 9.466, 16.461], [8.986, 3.22, 13.308], [10.128, 2.205, 20.764], [6.507, 0.757, 18.19], [8.119, 1.342, 11.686]]}, "run_times": ["melt and quench of 2 cells with the learned potential PET-MAD, 64 runs (163 atoms): 2,052 to 6,384 s each on 4 vCPUs (AMD EPYC, Intel Xeon).", "r²SCAN relaxation, 128 runs (163 atoms): 150 to 1,364 s each on 16 vCPUs (AMD EPYC, Intel Xeon).", "HSE06 single point, 4 runs (163 atoms): 572 to 714 s each on 16 vCPUs (AMD EPYC)."]}